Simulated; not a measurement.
{"formula": "La2CuTiS5", "space_group": "Cmc2_1", "property": "relaxed structure and formation energy", "method": {"name": "r²SCAN", "program": "dft", "known_error": "On compounds other than oxides and halides in our tests, it missed measured formation enthalpies by 0.06 eV per atom and volumes by 1.6% on average. Its competing phases and elements may have used any of our builds. Put on one zero, their energies agreed within 0.13 meV per atom in nine of ten, but about one magnetic run in fifty ended in another state."}, "notes": ["A learned potential took the relaxation's first steps, and DFT finished it. No distortion of lower symmetry was looked for, except any that an order of spins or orbitals brings, so the crystal may be unstable against one.", "The hull is built from a list of measured and predicted phases of these elements, in the same method. Most of those were relaxed by a learned potential and then loosely by DFT, which in a few left the potential's cell as it was.", "In our tests the cohesive energies of 22 transition metals missed by 0.4 eV per atom on average, and a compound carries its elements' errors in proportion.", "A label such as La1 counts that element's sites, in the structure's order.", "Our list of phases has no other structure of this formula, so none was compared.", "Its gap is called direct or indirect in the zone of the magnetic cell, which is twice as large as the crystal's primitive cell and folds its bands.", "r²SCAN can choose the wrong magnetic order, or give one to a crystal that really has none."], "caution": "Some of these results are doubtful; see the notes after them.", "values": {"formation_energy_eV_per_atom": -1.913, "energy_above_hull_meV_per_atom": 14, "cohesive_energy_eV_per_atom": 5.38, "band_gap_eV": 0.76, "gap_is_direct": false, "least_direct_gap_eV": 0.88, "density_g_per_cm3": 4.91, "volume_Å3_per_atom": 20.64, "magnetic_order": "antiferromagnetic", "kind_of_order_is_decided_in_this_method": true, "net_moment_μB_per_formula_unit": 0.0, "dimensions_of_bonding": 3, "is_polar": true, "nearest_neighbours_Å": {"Cu–S": 2.26, "Ti–S": 2.35, "La–S": 2.89}, "neighbours": {"La1": "8 S at 2.91 to 3.26 Å", "La2": "8 S at 2.89 to 3.28 Å and 1 Ti at 3.58 Å", "Cu": "4 S (1 at 2.26, 2 at 2.29 and 1 at 2.32 Å) and 2 Ti at 2.95 Å [CuS₄ tetrahedron, angles 96 to 117°]", "Ti": "6 S (1 at 2.35, 2 at 2.58 and 3 at 2.59 Å), 2 Cu at 2.95 Å and 1 La at 3.58 Å [TiS₆ octahedron, uneven bonds, angles 81 to 98°]", "S1": "2 Cu at 2.29 Å, 1 Ti at 2.35 Å and 2 La at 3.26 and 3.28 Å", "S2": "2 Ti at 2.59 Å (98° apart) and 3 La at 2.93 Å", "S3": "1 Cu at 2.32 Å, 2 Ti at 2.58 Å and 3 La (1 at 3.01 and 2 at 3.05 Å)", "S4": "1 Ti at 2.59 Å and 4 La (2 at 2.98 and 2 at 3.01 Å)", "S5": "1 Cu at 2.26 Å and 4 La (2 at 2.89 and 2 at 2.91 Å)"}, "shortest_distances_of_other_pairs_Å": {"La–Cu": 3.58, "La–La": 3.91, "Cu–Cu": 3.91, "Ti–Ti": 3.91}, "lowest_mixture_of_other_formulas": [{"formula": "La2S3", "space_group": "Pnma", "share_of_atoms": 0.556, "formation_energy_eV_per_atom": -2.517, "structure_is_from": "the Materials Project"}, {"formula": "CuTi2S4", "space_group": "Fd-3m", "share_of_atoms": 0.389, "formation_energy_eV_per_atom": -1.359, "structure_is_from": "the Materials Project"}, {"formula": "Cu", "share_of_atoms": 0.056}], "energy_above_that_mixture_meV_per_atom": 14}, "structure": {"cell": {"a": 3.908, "b": 16.566, "c": 11.48}, "sites": [["La", "4a", 0, 0.1168, 0], ["La", "4a", 0, 0.128, 0.3845], ["Cu", "4a", 0, 0.434, 0.2494], ["Ti", "4a", 0, 0.1914, 0.6823], ["S", "4a", 0, 0.0513, 0.6478], ["S", "4a", 0, 0.2922, 0.036], ["S", "4a", 0, 0.3055, 0.3294], ["S", "4a", 0, 0.3474, 0.6887], ["S", "4a", 0, 0.4983, 0.9208]], "relaxed_in": "r²SCAN", "before_relaxation": {"source": "a calculated one from the Alexandria database", "space_group": "Cmc2_1", "cell": {"a": 3.887, "b": 16.63, "c": 11.454}, "sites": [["La", "4a", 0, 0.1185, 0], ["La", "4a", 0, 0.1273, 0.3846], ["Cu", "4a", 0, 0.4327, 0.252], ["Ti", "4a", 0, 0.1909, 0.6836], ["S", "4a", 0, 0.0517, 0.6479], ["S", "4a", 0, 0.2929, 0.0372], ["S", "4a", 0, 0.3039, 0.3296], ["S", "4a", 0, 0.3472, 0.6892], ["S", "4a", 0, 0.4987, 0.9239]]}}, "notes_on_the_results": {"notes": ["Through its 8 S, La1 shares faces with 3 La, edges with 3 La, 2 Cu and 3 Ti, and corners with 4 La, 2 Cu and 3 Ti. Through its 8 S, La2 shares faces with 3 La and 1 Ti, edges with 3 La and 2 Ti, and corners with 4 La, 5 Cu and 2 Ti. Through its 4 S, Cu shares edges with 2 La and 2 Ti, and corners with 7 La and 2 Cu (Cu–S–Cu 117°). Through its 6 S, Ti shares a face with 1 La, edges with 5 La, 2 Cu and 2 Ti, and corners with 5 La.", "The formation energy is relative to double hcp La, fcc Cu, ω-Ti (lower in r²SCAN than its usual form) and orthorhombic S₈.", "Without a U, the gap in r²SCAN of a compound with moments on an open d shell can be several times too narrow."]}, "run_times": {"relaxation_and_ground_state": ["The learned potential PET-MAD, first guess at the structure, which DFT may not use (18 atoms): 19 s on 4 vCPUs (AMD EPYC).", "r²SCAN single point, 2 runs (18 atoms): 26 s (81 k-points, light settings) and 38 s (24 k-points, spin-polarised) on 4 vCPUs (AMD EPYC).", "r²SCAN single point, 12 runs (spin-polarised): from 16 s (18 atoms, 81 k-points, light settings) to 71 s (36 atoms, 60 k-points) on 16 vCPUs (AMD EPYC), summing to 7.2 min.", "r²SCAN relaxation, 2 runs (spin-polarised): 65 s (18 atoms, 120 k-points, 7 steps) and 1.8 min (36 atoms, 36 k-points, 6 steps) on 16 vCPUs (AMD EPYC).", "r²SCAN single point with band energies, 3 runs (36 atoms, 60 k-points, spin-polarised): from 2.0 min (bands at 20 k-points) to 4.7 min (bands at 86 k-points) on 16 vCPUs (AMD EPYC), summing to 9.0 min.", "Together these used 5.2 vCPU-hours."]}}